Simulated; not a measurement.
{"molecule": "Mo(NtBu)2(NH2)2", "what": "How diamidobis(tert-butylimido)molybdenum ionises, takes up an electron and breaks into ions, in the gas", "formula": "C8H22MoN4", "ligands": {"NtBu": "tert-butylimido", "NH2": "amido"}, "about": "Each species is calculated as one molecule in vacuum, in its lowest form found. Molecules are chosen to fill series, and some have never been made.", "series": ["The ions of Mo(NtBu)2X2, in the gas", "The ions of Mo(NtBu)ₙ(NH2)2, in the gas", "The ions of Mo(NtBu)2(NH2)ₙ, in the gas", "Ions by the loss of NtBu from Mo(NtBu)2X2, in the gas", "Ions by the loss of NtBu from Mo(NtBu)2(NH2)ₙ, in the gas", "Ions by the loss of X from Mo(NtBu)2X2, in the gas", "Ions by the loss of NH2 from Mo(NtBu)ₙ(NH2)2, in the gas"], "method": {"program": "PySCF 2.15.1, with density fitting. Our own code converges most of its orbitals, by direct minimisation, moves the atoms, and does some of its sums in a faster order.", "structures": "Relaxed in ωB97X-D3(BJ) and def2-TZVP (def2-SVP on C and H past 12 atoms), with core potentials beyond Kr, and with diffuse s and p functions for an anion. Differences of its forces gave the harmonic vibrations. Hirshfeld's charges and spins rest on spherical, spin-restricted Hartree–Fock atoms in their ground configurations, with fractional fillings.", "search": "A neutral's shapes, conformers and spins were searched with the learned potential OrbMol-v2, and then with DFT. Each ion was relaxed in its likely spins, first in def2-SVP, from the neutral's structure, from forms that the potential proposed and, with up to 8 atoms, from stretched and bent ones. It's the lowest form that any start reached, even if its bonds changed. Other isomers weren't searched for, and may lie lower.", "energies": "Differences of single points on those structures, with all electrons and scalar relativity (X2C), in x2c-TZVPPall with diffuse s, p and d functions (on H, x2c-TZVPall with a diffuse s). Each electronic state is the lowest found in ωB97X-D3(BJ), and the other methods start from it. Open shells are unrestricted, and so is a singlet where that was found to lower it. The main method is ωB97M-V, whose VV10 term is added after convergence, and B2GP-PLYP is a double hybrid. Each species has the spin that is lowest in ωB97M-V, unless all three other functionals put another lower. PBE0, and r²SCAN more so, tend to spread a hole or an extra electron too widely, which makes such ions too stable. An anion counts only if it holds its electron, in ωB97M-V and at its own structure, since the energy of one that doesn't depends on the basis.", "shared_terms": "Every method's value includes the same spin–orbit shift, from two-component X2C with Boettger's screening, in a split-valence basis, with 30% exact and 70% non-collinear Slater exchange, whose spin part is scaled where a transition metal's spin would otherwise change. In tests that scaling itself lowered a state by up to 0.14 eV (2% of an ionisation energy), and which states had it isn't recorded. The shift can also miss much of a degenerate level's lowering, which matters most in small radicals of heavy metals. Adiabatic values and thresholds are for 0 K, with the same unscaled zero-point energies. Vertical ones have none. An affinity is positive where the anion lies below the neutral.", "neutrals_whose_search_was_refined_in_PBE0-D3(BJ)_in_dft": ["Mo(NtBu)2(NH2)2", "Mo(NtBu)2(NH2)", "NH2"]}, "checks_against_measurements": ["On 24 measured vertical ionisation energies of transition metals' compounds (d⁰ and d¹⁰ halides and oxides, metallocenes and two carbonyls), ωB97M-V is off by a mean of 0.22 eV (2.3%), which passes the limit of 5% that was set beforehand, as do its trends. It had no case like this one, so this counts as unchecked.", "On 23 measured adiabatic ionisation energies of transition metals' compounds (small oxides, carbonyls, Cp compounds and three monofluorides), ωB97M-V is off by a mean of 0.22 eV (2.9%), which passes the limit of 5% that was set beforehand, as do its trends. It had no case like this one, so this counts as unchecked.", "On 36 measured adiabatic electron affinities of transition metals' compounds (mostly oxides and carbonyls, with only two halides), ωB97M-V is off by a mean of 0.20 eV (9.8%), which passes the limit of 12% that was set beforehand, as do its trends. It had no case like this one, so this counts as unchecked.", "On 14 measured vertical detachment energies (two thirds of them of metal halides' closed-shell anions), ωB97M-V is off by a mean of 0.13 eV (2.7%), but that is too few to judge. It gave no value for 1 more. Its mean signed error is -2.0%, and its largest is 0.22 eV. Its differences between related molecules are 17% off, and 5 of the 5 that are clearly not zero have the right sign. The other methods' mean errors are PBE0-D3(BJ) 11.1% on 14, r²SCAN-D4 15.0% on 14, B2GP-PLYP-D3(BJ) 5.4% on 14, CCSD(T) 1.2% on 14.", "On 16 measured thresholds of dissociative ionisation (of halomethanes, three hydrides and three carbonyls), ωB97M-V is off by a mean of 0.25 eV (2.1%), which passes the limit of 3% that was set beforehand, as do its trends. It had no case like this one, so this counts as unchecked.", "Vertical affinities and the other thresholds have no check of their own."], "check_of_the_search": "120 of these molecules, of up to 25 atoms, were drawn at random and calculated again from other starts, with twice the search. Of 63 main-group ones, 59 kept their ionisation energies and adiabatic affinity within 0.05 eV (about 0.5% of an ionisation energy), and in 1 a value changed by over 0.2 eV or only one search found the ion. Of 57 with a transition metal, 54 kept their ionisation energies and adiabatic affinity within 0.05 eV (about 0.5% of an ionisation energy), and in none a value changed by over 0.2 eV or only one search found the ion.", "check_in_a_second_code": "Psi4 1.11 repeated ωB97M-V's single points for 56 small molecules drawn at random, from its own first guess and with no search for the electronic state. Of 99 adiabatic ionisation energies and affinities, 88 agree within 0.02 eV (about 0.2% of an ionisation energy, or 1% of an affinity), and 9 differ by over 0.1 eV. In 8 of those Psi4's total energies are the higher, as they would be if it stopped in a higher state. The median difference is 0.3 meV. ", "doubts": ["Some of these results are doubtful; see the notes after them."], "ionisation": {"vertical_ionisation_energy": {"eV": {"ωB97M-V": 8.03, "PBE0-D3(BJ)": 7.69, "r²SCAN-D4": 7.49, "B2GP-PLYP-D3(BJ)": 8.42}, "agreement": "They agree on its sign, and span 0.93 eV (12% of ωB97M-V's).", "of_which_eV": {"spin–orbit": 0.0}}, "adiabatic_ionisation_energy": {"eV": {"ωB97M-V": 7.47, "PBE0-D3(BJ)": 7.21, "r²SCAN-D4": 7.08, "B2GP-PLYP-D3(BJ)": 7.83}, "agreement": "They agree on its sign, and span 0.75 eV (10% of ωB97M-V's).", "of_which_eV": {"zero-point": -0.03, "spin–orbit": 0.0}}, "the_ion's_relaxation_from_the_neutral's_structure_in_ωB97M-V_eV": -0.53, "the_orbital_that_is_emptied_in_ωB97M-V": {"percent_on": {"N 2p": 88, "C 2p": 5}, "rms_radius_Å": 2.3, "without_that_electron_it_is_a": "doublet"}}, "attachment": {"adiabatic_electron_affinity": {"eV": {"ωB97M-V": 0.46, "PBE0-D3(BJ)": 0.29, "r²SCAN-D4": 0.26, "B2GP-PLYP-D3(BJ)": 0.02}, "agreement": "They leave its sign open, as one is within 0.05 eV of zero, and span 0.44 eV (96% of ωB97M-V's).", "of_which_eV": {"zero-point": 0.11, "spin–orbit": 0.0}}, "anion's_vertical_detachment_energy": {"eV": {"ωB97M-V": 1.76, "PBE0-D3(BJ)": 1.58, "r²SCAN-D4": 1.4, "B2GP-PLYP-D3(BJ)": 1.22}, "agreement": "They agree on its sign, and span 0.54 eV (31% of ωB97M-V's).", "of_which_eV": {"spin–orbit": 0.0}}, "the_extra_electron's_orbital_in_the_relaxed_anion_in_ωB97M-V": {"percent_on": {"Mo 4d": 66, "N 2p": 18, "H 1s": 4, "Mo 5s": 4}, "rms_radius_Å": 1.6, "without_that_electron_it_is_a": "singlet"}, "notes": ["At the neutral's structure, Mo(NtBu)2(NH2)2⁻ isn't bound in these calculations, so no vertical affinity is given."]}, "breaking": {"a_threshold_is": "The least energy that an electron has to bring, for two parts at rest in their lowest forms. An ion can appear later than that, since no barrier or rate of breaking is calculated, and attachment happens only at the molecule's resonances, which aren't calculated either. A negative threshold means that the step gives out energy. To break a bond into neutrals or an ion pair, an electron usually has to excite the molecule first, which can take several eV more than the energy given. Only the breaks that are listed were calculated, and another, such as one within a ligand or the loss of H2 or HX, may need less.", "breaks": [{"parts": [{"species": "Mo(NtBu)(NH2)2", "name": "diamido(tert-butylimido)molybdenum", "spins": {"Mo(NtBu)(NH2)2": "singlet", "Mo(NtBu)(NH2)2⁺": "doublet", "Mo(NtBu)(NH2)2⁻": "doublet"}, "in_ωB97M-V_eV": {"adiabatic ionisation energy": 6.16, "adiabatic electron affinity": 0.77}}, {"species": "NtBu", "name": "tert-butylnitrene", "spins": {"NtBu": "triplet", "NtBu⁺": "doublet", "NtBu⁻": "doublet"}, "in_ωB97M-V_eV": {"adiabatic ionisation energy, to NtBu⁺ (rearranged)": 6.0, "adiabatic electron affinity": 0.28}, "notes": ["NtBu⁺ has 1 stretched or broken C–C bond (2.60 Å) and 1 new C–N contact at a bonding distance (1.42 Å)."]}], "thresholds": [{"bond dissociation energy at 0 K": "Mo(NtBu)2(NH2)2 → Mo(NtBu)(NH2)2 + NtBu", "eV": {"ωB97M-V": 4.7, "PBE0-D3(BJ)": 4.93, "r²SCAN-D4": 5.04, "B2GP-PLYP-D3(BJ)": 5.34}, "agreement": "They agree on its sign, and span 0.64 eV (14% of ωB97M-V's).", "of_which_eV": {"zero-point": -0.15, "spin–orbit": -0.01}}, {"dissociative ionisation": "e⁻ + Mo(NtBu)2(NH2)2 → Mo(NtBu)(NH2)2⁺ + NtBu + 2 e⁻", "eV": {"ωB97M-V": 10.86, "PBE0-D3(BJ)": 10.81, "r²SCAN-D4": 10.8, "B2GP-PLYP-D3(BJ)": 11.33}, "agreement": "They agree on its sign, and span 0.53 eV (5% of ωB97M-V's).", "of_which_eV": {"zero-point": -0.11, "spin–orbit": 0.0}, "dissociation_energy_of_Mo(NtBu)2(NH2)2⁺_into_these_in_ωB97M-V_eV": 3.39}, {"dissociative ionisation": "e⁻ + Mo(NtBu)2(NH2)2 → Mo(NtBu)(NH2)2 + NtBu⁺ (rearranged) + 2 e⁻", "eV": {"ωB97M-V": 10.7, "PBE0-D3(BJ)": 10.85, "r²SCAN-D4": 10.94, "B2GP-PLYP-D3(BJ)": 11.34}, "agreement": "They agree on its sign, and span 0.64 eV (6% of ωB97M-V's).", "of_which_eV": {"zero-point": -0.15, "spin–orbit": -0.01}, "dissociation_energy_of_Mo(NtBu)2(NH2)2⁺_into_these_in_ωB97M-V_eV": 3.23}, {"dissociative attachment": "e⁻ + Mo(NtBu)2(NH2)2 → Mo(NtBu)(NH2)2⁻ + NtBu", "eV": {"ωB97M-V": 3.93, "PBE0-D3(BJ)": 4.15, "r²SCAN-D4": 4.26, "B2GP-PLYP-D3(BJ)": 4.67}, "agreement": "They agree on its sign, and span 0.74 eV (19% of ωB97M-V's).", "of_which_eV": {"zero-point": -0.25, "spin–orbit": 0.0}, "dissociation_energy_of_Mo(NtBu)2(NH2)2⁻_into_these_in_ωB97M-V_eV": 4.39}, {"dissociative attachment": "e⁻ + Mo(NtBu)2(NH2)2 → Mo(NtBu)(NH2)2 + NtBu⁻", "eV": {"ωB97M-V": 4.42, "PBE0-D3(BJ)": 4.72, "r²SCAN-D4": 4.75, "B2GP-PLYP-D3(BJ)": 5.1}, "agreement": "They agree on its sign, and span 0.68 eV (15% of ωB97M-V's).", "of_which_eV": {"zero-point": -0.23, "spin–orbit": -0.01}, "dissociation_energy_of_Mo(NtBu)2(NH2)2⁻_into_these_in_ωB97M-V_eV": 4.88}, {"ion pair": "e⁻ + Mo(NtBu)2(NH2)2 → Mo(NtBu)(NH2)2⁻ + NtBu⁺ (rearranged) + e⁻", "eV": {"ωB97M-V": 9.93, "PBE0-D3(BJ)": 10.08, "r²SCAN-D4": 10.17, "B2GP-PLYP-D3(BJ)": 10.67}, "agreement": "They agree on its sign, and span 0.74 eV (7% of ωB97M-V's).", "of_which_eV": {"zero-point": -0.25, "spin–orbit": 0.0}}]}, {"parts": [{"species": "Mo(NtBu)2(NH2)", "name": "amidobis(tert-butylimido)molybdenum", "spins": {"Mo(NtBu)2(NH2)": "doublet", "Mo(NtBu)2(NH2)⁺": "singlet", "Mo(NtBu)2(NH2)⁻": "singlet"}, "in_ωB97M-V_eV": {"adiabatic ionisation energy": 6.72, "adiabatic electron affinity": 1.23}}, {"species": "NH2", "name": "amino radical", "spins": {"NH2": "doublet", "NH2⁺": "triplet", "NH2⁻": "singlet"}, "in_ωB97M-V_eV": {"adiabatic ionisation energy": 11.11, "adiabatic electron affinity": 0.67}}], "thresholds": [{"bond dissociation energy at 0 K": "Mo(NtBu)2(NH2)2 → Mo(NtBu)2(NH2) + NH2", "eV": {"ωB97M-V": 3.55, "PBE0-D3(BJ)": 3.56, "r²SCAN-D4": 3.54, "B2GP-PLYP-D3(BJ)": 3.77}, "agreement": "They agree on its sign, and span 0.23 eV (6% of ωB97M-V's).", "of_which_eV": {"zero-point": -0.18, "spin–orbit": 0.0}}, {"dissociative ionisation": "e⁻ + Mo(NtBu)2(NH2)2 → Mo(NtBu)2(NH2)⁺ + NH2 + 2 e⁻", "eV": {"ωB97M-V": 10.27, "PBE0-D3(BJ)": 10.1, "r²SCAN-D4": 10.03, "B2GP-PLYP-D3(BJ)": 10.01}, "agreement": "They agree on its sign, and span 0.26 eV (3% of ωB97M-V's).", "of_which_eV": {"zero-point": -0.13, "spin–orbit": 0.0}, "dissociation_energy_of_Mo(NtBu)2(NH2)2⁺_into_these_in_ωB97M-V_eV": 2.8}, {"dissociative ionisation": "e⁻ + Mo(NtBu)2(NH2)2 → Mo(NtBu)2(NH2) + NH2⁺ + 2 e⁻", "eV": {"ωB97M-V": 14.65, "PBE0-D3(BJ)": 14.65, "r²SCAN-D4": 14.62, "B2GP-PLYP-D3(BJ)": 14.85}, "agreement": "They agree on its sign, and span 0.23 eV (2% of ωB97M-V's).", "of_which_eV": {"zero-point": -0.24, "spin–orbit": 0.0}, "dissociation_energy_of_Mo(NtBu)2(NH2)2⁺_into_these_in_ωB97M-V_eV": 7.18}, {"dissociative attachment": "e⁻ + Mo(NtBu)2(NH2)2 → Mo(NtBu)2(NH2)⁻ + NH2", "eV": {"ωB97M-V": 2.32, "PBE0-D3(BJ)": 2.58, "r²SCAN-D4": 2.59, "B2GP-PLYP-D3(BJ)": 2.71}, "agreement": "They agree on its sign, and span 0.39 eV (17% of ωB97M-V's).", "of_which_eV": {"zero-point": -0.26, "spin–orbit": 0.0}, "dissociation_energy_of_Mo(NtBu)2(NH2)2⁻_into_these_in_ωB97M-V_eV": 2.78}, {"dissociative attachment": "e⁻ + Mo(NtBu)2(NH2)2 → Mo(NtBu)2(NH2) + NH2⁻", "eV": {"ωB97M-V": 2.88, "PBE0-D3(BJ)": 3.02, "r²SCAN-D4": 3.01, "B2GP-PLYP-D3(BJ)": 3.12}, "agreement": "They agree on its sign, and span 0.24 eV (8% of ωB97M-V's).", "of_which_eV": {"zero-point": -0.19, "spin–orbit": 0.0}, "dissociation_energy_of_Mo(NtBu)2(NH2)2⁻_into_these_in_ωB97M-V_eV": 3.33}, {"ion pair": "e⁻ + Mo(NtBu)2(NH2)2 → Mo(NtBu)2(NH2)⁺ + NH2⁻ + e⁻", "eV": {"ωB97M-V": 9.6, "PBE0-D3(BJ)": 9.56, "r²SCAN-D4": 9.49, "B2GP-PLYP-D3(BJ)": 9.37}, "agreement": "They agree on its sign, and span 0.23 eV (2% of ωB97M-V's).", "of_which_eV": {"zero-point": -0.14, "spin–orbit": 0.0}}]}], "notes": ["In ωB97M-V the lowest dissociative ionisation here is e⁻ + Mo(NtBu)2(NH2)2 → Mo(NtBu)2(NH2)⁺ + NH2 + 2 e⁻, at 10.27 eV. It's the lowest in the other methods too.", "In ωB97M-V the lowest dissociative attachment here is e⁻ + Mo(NtBu)2(NH2)2 → Mo(NtBu)2(NH2)⁻ + NH2, at 2.32 eV. It's the lowest in the other methods too."]}, "structures": [{"species": "Mo(NtBu)2(NH2)2", "spin": "singlet", "in_ωB97X-D3(BJ)": {"parts": [{"part": "Mo", "count": 1, "Hirshfeld_charge_e": 0.77}, {"part": "NtBu", "count": 2, "distances_Å": {"Mo–N": 1.724}, "Hirshfeld_charge_e": -0.22}, {"part": "NH2", "count": 2, "distances_Å": {"Mo–N": 1.962}, "Hirshfeld_charge_e": -0.17}], "angles_degrees": {"N–Mo–N": [107, 114]}, "zero_point_energy_eV": 8.325, "atoms_Å": "Mo 0.000 0.000 0.000; C 0.741 -1.205 3.558; C 1.527 -0.184 2.723; C 3.017 -0.554 2.694; C 1.343 1.231 3.286; N 1.029 -0.224 1.366; H 0.858 -2.215 3.137; H -0.331 -0.956 3.558; H 1.101 -1.216 4.600; H 3.577 0.164 2.075; H 3.441 -0.544 3.711; H 3.154 -1.559 2.266; H 0.276 1.499 3.309; H 1.867 1.965 2.654; H 1.742 1.299 4.310; C -2.017 2.980 1.332; C -2.498 1.544 1.078; C -2.765 0.822 2.405; C -3.766 1.551 0.212; N -1.465 0.838 0.352; H -1.093 2.973 1.930; H -1.805 3.487 0.379; H -2.784 3.557 1.874; H -3.056 -0.224 2.219; H -1.861 0.821 3.030; H -3.575 1.318 2.963; H -3.570 2.046 -0.751; H -4.583 2.087 0.722; H -4.097 0.521 0.010; N -0.498 -1.782 -0.654; H -1.414 -2.007 -1.011; H 0.029 -2.617 -0.449; N 0.994 1.082 -1.301; H 1.997 1.186 -1.286; H 0.564 1.778 -1.889"}}, {"species": "Mo(NtBu)2(NH2)2⁺", "spin": "doublet", "⟨S²⟩_in_ωB97M-V": 0.82, "starts_relaxed": {"by the learned potential": 40, "by DFT": 3}, "in_ωB97X-D3(BJ)": {"parts": [{"part": "Mo", "count": 1, "Hirshfeld_charge_e": 0.86, "Hirshfeld_spin": -0.23}, {"part": "NtBu", "count": 2, "distances_Å": {"Mo–N": 1.75}, "Hirshfeld_charge_e": 0.11, "Hirshfeld_spin": 0.6}, {"part": "NH2", "count": 2, "distances_Å": {"Mo–N": 1.92}, "Hirshfeld_charge_e": -0.04, "Hirshfeld_spin": 0.0}], "angles_degrees": {"N–Mo–N": [100, 107, 112, 116]}, "zero_point_energy_eV": 8.298, "atoms_Å": "Mo 0.000 0.000 0.000; C -2.359 -0.442 -2.860; C -1.842 0.922 -2.382; C -1.186 1.713 -3.522; C -2.964 1.738 -1.712; N -0.841 0.693 -1.370; H -2.806 -1.004 -2.026; H -3.127 -0.295 -3.634; H -1.542 -1.037 -3.292; H -0.358 1.140 -3.967; H -1.931 1.912 -4.306; H -0.796 2.676 -3.158; H -3.746 1.945 -2.457; H -2.581 2.697 -1.333; H -3.417 1.176 -0.881; C 2.157 -1.044 -2.974; C 2.292 -1.540 -1.519; C 2.302 -3.072 -1.454; C 3.530 -0.931 -0.844; N 1.115 -1.060 -0.842; H 1.245 -1.444 -3.440; H 3.026 -1.395 -3.549; H 2.130 0.055 -3.010; H 1.397 -3.490 -1.919; H 3.180 -3.458 -1.993; H 2.359 -3.419 -0.412; H 3.493 0.168 -0.879; H 4.437 -1.268 -1.368; H 3.600 -1.253 0.206; N -1.050 -1.118 1.154; H -1.768 -0.754 1.771; H -1.084 -2.129 1.117; N 0.795 1.462 0.955; H 0.867 2.414 0.620; H 1.350 1.330 1.794"}}, {"species": "Mo(NtBu)2(NH2)2⁻", "spin": "doublet", "⟨S²⟩_in_ωB97M-V": 0.76, "starts_relaxed": {"by the learned potential": 40, "by DFT": 3}, "in_ωB97X-D3(BJ)": {"parts": [{"part": "Mo", "count": 1, "Hirshfeld_charge_e": 0.66, "Hirshfeld_spin": 0.83}, {"part": "NtBu", "count": 1, "distances_Å": {"Mo–N": 1.763}, "Hirshfeld_charge_e": -0.49, "Hirshfeld_spin": 0.02}, {"part": "NtBu", "count": 1, "distances_Å": {"Mo–N": 1.786}, "Hirshfeld_charge_e": -0.54, "Hirshfeld_spin": 0.03}, {"part": "NH2", "count": 2, "distances_Å": {"Mo–N": 2.045}, "Hirshfeld_charge_e": -0.32, "Hirshfeld_spin": 0.07}], "angles_degrees": {"N–Mo–N": [86, 110, 112, 114, 115, 116]}, "zero_point_energy_eV": 8.213, "atoms_Å": "Mo 0.000 0.000 0.000; C 1.983 2.452 -2.063; C 0.617 2.722 -1.410; C -0.332 3.371 -2.434; C 0.797 3.661 -0.204; N 0.062 1.474 -0.965; H 1.856 1.785 -2.930; H 2.640 1.942 -1.341; H 2.468 3.386 -2.401; H 0.066 4.331 -2.812; H -1.315 3.555 -1.971; H -0.483 2.690 -3.287; H 1.208 4.642 -0.506; H -0.174 3.819 0.293; H 1.475 3.196 0.529; C -3.200 -0.081 -1.545; C -2.254 -1.295 -1.548; C -3.067 -2.580 -1.297; C -1.562 -1.389 -2.920; N -1.261 -1.160 -0.505; H -3.695 0.004 -0.563; H -2.616 0.837 -1.710; H -3.978 -0.167 -2.327; H -3.553 -2.527 -0.309; H -3.844 -2.733 -2.068; H -2.394 -3.453 -1.294; H -0.854 -2.234 -2.924; H -2.292 -1.533 -3.739; H -0.991 -0.465 -3.104; N 0.037 0.266 2.027; H -0.688 0.782 2.508; H 0.933 0.506 2.436; N 1.879 -0.784 0.213; H 2.027 -1.341 1.048; H 2.314 -1.266 -0.564"}}], "notes_on_the_results": {"doubts": ["ωB97M-V lies 0.30 eV outside the other functionals' range for e⁻ + Mo(NtBu)2(NH2)2 → Mo(NtBu)(NH2)2 + NtBu⁻, so the main value is unsure. In smaller compounds of transition metals where it did so, CCSD(T) usually lay towards the others.", "In the reference determinant of B2GP-PLYP-D3(BJ), Mo(NtBu)2(NH2)2⁺ is a mixture of spins (⟨S²⟩ is 1.03, against 0.75 for a pure doublet), which makes B2GP-PLYP-D3(BJ) less sure.", "The methods disagree on the spin of Mo(NtBu)(NH2)2: the triplet is lower in PBE0-D3(BJ) and r²SCAN-D4, by up to 0.17 eV. The relaxed Mo(NtBu)(NH2)2 is taken as the singlet in every method.", "In the reference determinant of B2GP-PLYP-D3(BJ), Mo(NtBu)2(NH2)2⁺ at the neutral's structure is a mixture of spins (⟨S²⟩ is 1.07, against 0.75 for a pure doublet), which makes B2GP-PLYP-D3(BJ) less sure."]}, "run_times": ["ωB97X-D3(BJ) relaxations of a neutral species, with its vibrations, and its single points in four functionals and with spin–orbit coupling, and its ions at that structure, its Hartree–Fock orbitals and its dipole in small fields, in PySCF, 2 runs (32 to 35 atoms): 3,711 to 4,973 s each on 16 vCPUs (AMD EPYC).", "search over the ions' shapes, conformers and spins, with the learned potential OrbMol-v2, 5 runs (3 to 35 atoms): 16 to 361 s each on 4 vCPUs (AMD EPYC, Intel Xeon).", "ωB97X-D3(BJ) relaxations of a cation, with its vibrations, and its single points in four functionals and with spin–orbit coupling, in PySCF, 2 runs (32 to 35 atoms): 2,464 to 7,477 s each on 16 vCPUs (AMD EPYC).", "ωB97X-D3(BJ) relaxations of an anion, with its vibrations, and its single points in four functionals and with spin–orbit coupling, in PySCF, 2 runs (32 to 35 atoms): 4,790 to 9,635 s each on 16 vCPUs (AMD EPYC).", "search over shapes, conformers and spins, with the learned potential OrbMol-v2, 2 runs (14 to 21 atoms): 24 to 127 s each on 4 vCPUs (AMD EPYC).", "ωB97X-D3(BJ) relaxations of a neutral species, with its vibrations, and its single points in four functionals and with spin–orbit coupling, and its ions at that structure, its Hartree–Fock orbitals and its dipole in small fields, in PySCF (21 atoms): 2,241 s on 8 vCPUs (AMD EPYC).", "ωB97X-D3(BJ) relaxations of a cation, with its vibrations, and its single points in four functionals and with spin–orbit coupling, in PySCF (21 atoms): 971 s on 8 vCPUs (AMD EPYC).", "ωB97X-D3(BJ) relaxations of an anion, with its vibrations, and its single points in four functionals and with spin–orbit coupling, in PySCF (21 atoms): 3,077 s on 8 vCPUs (Intel Xeon).", "ωB97X-D3(BJ) relaxations of a neutral species, with its vibrations, and its single points in four functionals and with spin–orbit coupling, and its ions at that structure, its Hartree–Fock orbitals and its dipole in small fields, in PySCF, 2 runs (3 to 14 atoms): 36 to 732 s each on 4 vCPUs (AMD EPYC).", "ωB97X-D3(BJ) relaxations of a cation, with its vibrations, and its single points in four functionals and with spin–orbit coupling, in PySCF, 2 runs (3 to 14 atoms): 22 to 588 s each on 4 vCPUs (AMD EPYC).", "ωB97X-D3(BJ) relaxations of an anion, with its vibrations, and its single points in four functionals and with spin–orbit coupling, in PySCF, 2 runs (3 to 14 atoms): 26 to 656 s each on 4 vCPUs (AMD EPYC)."]}